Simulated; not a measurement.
{"formula": "NiPdAu", "space_group": "P4/nmm", "property": "orbital make-up of the electronic states", "method": {"name": "r²SCAN, with Löwdin's projections of the states", "program": "our DFT code", "known_error": "In our tests on 61 crystals, our DFT code and VASP agreed within 0.05 eV on a centre and 1 point on a share nine times in ten, but another choice of orbitals often changes a share by 10 to 60% of itself, and typically moves a centre by 0.1 eV, or by 0.3 for an early metal's d and 0.7 for a metal's p."}, "notes": ["Our DFT code projects the states on free atoms' orbitals, made orthogonal by Löwdin's method, and our own script averages over energy, so counts and shares are approximate.", "A shell's centre is the mean energy of the middle 80% of its filled states, over all its element's atoms, and its marks are the means around their 10% and 90% points. Its count includes its share of the bonds, so a formally empty shell has one too.", "Energies are from the Fermi level, and states are counted down to −12 eV. A shell may have gaps between its marks, so its centre is a mean and needn't be a level. Weight in a distant band can pull a mark far out, and the centre too.", "Densities of states are of both spins, and are converged to about 5%, except beside narrow peaks and in dips. Those at the Fermi level are averaged over about 0.1 eV, so beside a steep edge they take in its tail.", "The rest of the states lies in shells that aren't named, such as most elements' outer s, or in no orbital, as between the atoms. Most metals' empty p shells aren't projected on, so their neighbours' counts and shares take in part of that weight.", "These states are calculated without spin–orbit coupling, which would split Au 5d.", "The remaining notes are on the crystal's structure and ground state.", "r²SCAN can give a metal moments that are too large, or that the real one lacks, and can choose the wrong order."], "caution": "The crystal's structure or ground state is in some doubt; see the notes after the results.", "values": {"filled_shells": {"Ni 3d": {"electrons_per_atom": 8.7, "centre_eV": -1.98, "lower_mark_eV": -3.9, "upper_mark_eV": -0.5}, "Pd 4d": {"electrons_per_atom": 9.4, "centre_eV": -2.67, "lower_mark_eV": -4.9, "upper_mark_eV": -0.8}, "Au 5d": {"electrons_per_atom": 9.7, "centre_eV": -4.23, "lower_mark_eV": -6.2, "upper_mark_eV": -2.0}}, "states_at_the_fermi_level_per_eV_per_atom": 0.54, "mean_states_per_eV_per_atom_in_ranges_from_the_fermi_level": {"−1.5 to 0 eV": 1.62, "−0.3 to 0 eV": 0.64, "0 to 0.3 eV": 0.54, "0 to 1.5 eV": 0.45}, "shares_at_the_fermi_level_percent": {"Ni 3d": 45, "Pd 4d": 24, "Au 5d": 6, "the rest": 24}, "states_at_the_fermi_level_per_eV_per_atom_of_its_element": {"Ni 3d": 0.73, "Pd 4d": 0.38, "Au 5d": 0.1}}, "structure": {"origin_choice": 2, "cell": {"a": 2.8, "c": 11.014}, "sites": [["Ni", "2c", 0.25, 0.25, 0.061], ["Pd", "2c", 0.25, 0.25, 0.7877], ["Au", "2c", 0.25, 0.25, 0.4001]], "relaxed_in": "r²SCAN", "starting_structure": "a calculated one from the Alexandria database"}, "ground_state": {"method": "r²SCAN", "program": "our DFT code", "energy_above_hull_meV_per_atom": 61, "magnetic_order": "ferromagnetic", "kind_of_order_is_decided_in_this_method": false}, "notes_on_the_results": {"notes": ["Within 1.5 eV of the Fermi level the density of states, per eV and atom and averaged over about 0.1 eV, is highest (2.27) at −1.15 eV. Within 1.5 eV of the Fermi level it is lowest (0.27) at +1.15 eV.", "The remaining notes are on the crystal's structure and ground state.", "The magnetic order is undecided, since the lowest states are too close to rank with confidence."]}, "run_times": {"this_property": ["Our DFT code, r²SCAN single point with density of states (6 atoms, 676 k-points, 3,174-point k-mesh for the density of states, spin-polarised): 52 s on 16 vCPUs (Intel Xeon)."]}}